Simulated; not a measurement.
{"formula": "Y2CoAl3", "space_group": "P6_3/mmc", "property": "magnetic ground state among collinear orders", "method": {"name": "r²SCAN", "program": "dft", "known_error": "On metals of V to Ni other than oxides and halides in our tests, it told rightly whether a magnet has a net moment or is an antiferromagnet in 82 of 96, made strong magnets' net moments 14% too large on average, and gave moments to 13 of 22 that have no magnetic order. Its competing phases and elements may have used any of our builds. Put on one zero, their energies agreed within 0.13 meV per atom in nine of ten, but about one magnetic run in fifty ended in another state."}, "notes": ["The moments are spins alone, and a site's is that within a sphere whose radius is about 0.4 of its atom's shortest bond.", "r²SCAN puts the magnetic metals Cr, Fe and Co too low in energy beside many of their compounds, so one that has been made can seem unstable, most of all where that element is among its competing phases.", "Plain r²SCAN's moments in the antiferromagnetic metals that we tested were about right where the measured ones are large, but 1 to 2 μB too high where those are about 2 μB or less. Plain r²SCAN also gives moments, small or large, to many metals that have no magnetic order."], "caution": "Some of these results are doubtful; see the notes after them.", "values": {"magnetic_order": "antiferromagnetic", "kind_of_order_is_decided_in_this_method": true, "net_moment_μB_per_formula_unit": 0.0, "site_moments_μB": {"Co": [1.35, -1.35]}, "list_of_orders": [{"order": "the ground state's order (spins opposed in all of the Co–Co pairs at 4.33 Å and 2/3 at 5.49 Å)", "energy_meV_per_magnetic_atom": -15.8}, {"order": "spins opposed in none of the Co–Co pairs at 4.33 Å and 2/3 at 5.49 Å", "energy_meV_per_magnetic_atom": -6.2}, {"order": "spins opposed in half of the Co–Co pairs at 4.33 Å and 2/3 at 5.49 Å", "energy_meV_per_magnetic_atom": -4.6}, {"order": "parallel spins", "energy_meV_per_magnetic_atom": 0}]}, "structure": {"cell": {"a": 5.485, "c": 8.694}, "sites": [["Y", "4f", "1/3", "2/3", 0.059], ["Co", "2a", 0, 0, 0], ["Al", "6h", 0.8367, 0.6734, 0.25]], "relaxed_in": "r²SCAN", "starting_structure": "a calculated one from the Alexandria database"}, "ground_state": {"method": "r²SCAN", "program": "dft", "energy_above_hull_meV_per_atom": 12}, "notes_on_the_results": {"notes": ["By their coarse meshes of k-points, the list's energies can be several meV off.", "Spins are opposed in all of the Co–Co pairs at 4.35 Å and in 2/3 at 5.48 Å. The spins form alternating (102) layers, 3.2 Å apart.", "This is the lowest state found from seven collinear starts. The list's distances and energies, per Co, are from rougher runs with fewer k-points, on the structure relaxed from parallel spins. With the two compared states relaxed and with the full k-points, this state lies 22 meV per Co below parallel spins. The list leaves out further states, from +8.3 up.", "By our own fit to the orders' energies, the couplings compete. So a non-collinear order, which this search leaves out, is likely to be lower.", "In its magnetic order, a distortion strains the crystal by up to 0.3%, which is averaged out in the structure that is given."]}}